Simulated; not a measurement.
{"formula": "BaY2ZnO5", "space_group": "Pnma", "property": "spin–orbit splittings at the band edges", "method": {"name": "r²SCAN with spin–orbit coupling", "program": "dft", "known_error": "In our tests on 11 semiconductors with no atom heavier than tellurium, r²SCAN's split-off energies were typically 5% under the measured ones (in Carrier and Wei, arXiv:cond-mat/0403409), while its gaps are usually too narrow, and its spin splittings have had only one test against measurement (Sakano et al., arXiv:1205.3005)."}, "notes": ["The bands, and so the gap, were made self-consistent with spin–orbit coupling, with no atom moved.", "The crystal has an inversion, which with time reversal keeps every level twofold, so no band's spins are split.", "The remaining notes are on the crystal's structure and ground state.", "The gap in r²SCAN is typically 20 to 30% too narrow, by our tests."], "structure": {"cell": {"a": 12.328, "b": 5.71, "c": 7.073}, "sites": [["Ba", "4c", 0.1004, 0.25, 0.0769], ["Y", "4c", 0.2079, 0.25, 0.6198], ["Y", "4c", 0.4255, 0.25, 0.8994], ["Zn", "4c", 0.3497, 0.25, 0.3087], ["O", "4c", 0.3993, 0.25, 0.5738], ["O", "8d", 0.0657, 0.5029, 0.6659], ["O", "8d", 0.2249, 0.4984, 0.358]], "relaxed_in": "r²SCAN", "starting_structure": "a measured one from the Crystallography Open Database"}, "values": {"r²SCAN_gap_without_the_coupling_eV": 3.67, "r²SCAN_gap_with_the_coupling_eV": 3.67, "valence_top_at": "Γ", "conduction_bottom_at": "Γ", "valence_spin_splitting_meV": 0, "valence_spin_splitting_coefficient_α_eV_Å": 0, "conduction_spin_splitting_meV": 0, "conduction_spin_splitting_coefficient_α_eV_Å": 0}, "ground_state": {"method": "r²SCAN", "program": "dft", "energy_above_hull_meV_per_atom": 1, "magnetic_order": "none"}, "notes_on_the_results": {"notes": ["Without the coupling, neither edge is a threefold level that lies clear of the other bands, so no split-off energy is given."]}, "run_times": {"this_property": ["r²SCAN+SOC single point with band energies (36 atoms, 24 k-points, with a search for the band edges over many further k-points): 51 s on 16 vCPUs (AMD EPYC)."]}}